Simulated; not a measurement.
{"formula": "Nb2(PO4)3", "space_group": "C2/c", "property": "band gap", "method": {"name": "HSE06, without phonons or spin–orbit coupling", "program": "dft", "known_error": "In our tests HSE06 and r²SCAN disagreed on which magnets are half-metals, as on Co₂MnSi and Co₂FeSi, and we have no test of one spin's gap against measurement."}, "notes": ["HSE06 exaggerates a metal's splitting of the spins, and can make a half-metal of one that really has no such gap, or no moments.", "The calculation keeps the crystal's symmetry, so it could miss a gap that needs orbitals or charges to order, or atoms to pair.", "Spin–orbit coupling, which is left out, can open a gap in a partly filled 4d or 5d shell.", "An atomic sphere holds only a third to three quarters of a 4d or 5d ion's spin.", "The remaining notes are on the crystal's structure and ground state.", "Without a U, r²SCAN can turn an insulating oxide or halide with moments into a metal.", "r²SCAN can give a metal moments that are too large, or that the real one lacks, and can choose the wrong order."], "caution": "The crystal's structure or ground state is in some doubt; see the notes after the results.", "structure": {"cell": {"a": 15.166, "b": 8.751, "c": 8.925, "beta": 123.86}, "sites": [["Nb", "8f", 0.1073, 0.2491, 0.0757], ["P", "4e", 0, 0.4673, 0.25], ["P", "8f", 0.1404, 0.1114, 0.7449], ["O", "8f", 0.0465, 0.1822, 0.5738], ["O", "8f", 0.0653, 0.4318, 0.9176], ["O", "8f", 0.0768, 0.3682, 0.2331], ["O", "8f", 0.133, 0.138, 0.9064], ["O", "8f", 0.1421, 0.0625, 0.2191], ["O", "8f", 0.2429, 0.1789, 0.7789]], "relaxed_in": "r²SCAN", "starting_structure": "a measured one from the Crystallography Open Database"}, "values": {"band_gap_eV": 0.0, "gap_of_one_spin_eV": 5.21, "sizes_of_the_largest_moments_within_atomic_spheres_μB": {"Nb": 0.25}}, "ground_state": {"method": "r²SCAN", "program": "dft", "energy_above_hull_meV_per_atom": 0, "band_gap_eV": 0.0, "magnetic_order": "ferromagnetic", "kind_of_order_is_decided_in_this_method": false}, "notes_on_the_results": {"notes": ["It is a half-metal in HSE06: the minority spin has a gap of 5.21 eV, with the Fermi level about 4.1 eV above the gap's lower edge.", "In r²SCAN it is a half-metal too.", "The remaining notes are on the crystal's structure and ground state.", "The crystal's relaxation began in space group R-3c with 34 atoms in the primitive cell, and didn't keep that symmetry.", "The magnetic order is undecided, since the lowest states are too close to rank with confidence.", "The ground state's Fermi level lies about 0.2 eV above a gap of about 3.4 eV, with 2 electrons between them for every 34 atoms."]}, "run_times": {"this_property": ["HSE06 single point with band energies (34 atoms, 3×3×3 k-mesh, bands at 4 k-points, spin-polarised): 11 min on 16 vCPUs (AMD EPYC).", "HSE06 single point with band energies (34 atoms, 3×3×3 k-mesh, bands at 4 k-points, spin-polarised): 21 min on 32 vCPUs (AMD EPYC).", "PBEsol+U single point, 2 runs (34 atoms, 6 k-points, spin-polarised): 12 to 14 s each on 4 vCPUs (AMD EPYC).", "PBEsol+U search for the lowest filling of the orbitals (34 atoms, 6 k-points, spin-polarised, light settings): 5.0 min on 4 vCPUs (AMD EPYC).", "Together these used 15 vCPU-hours."]}}